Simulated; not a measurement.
{"formula": "Cs6HI3Cl2", "space_group": "C2/m", "property": "refractive index and optical absorption", "method": {"name": "r²SCAN+rVV10 by independent particles, moved to HSE06's gap, without excitons, local fields, phonons or spin–orbit coupling", "program": "dft", "known_error": "In our tests on 54 crystals with direct gaps over 1.2 eV, it missed the refractive index measured below the gap by 3% on average, while Abbe numbers were about a quarter too high, and absorption near the edge was often only half the measured."}, "notes": ["If p, d or f levels of I form a band edge, spin–orbit coupling mixes them, which can brighten a weak or forbidden transition, though not one that parity forbids.", "The onsets rest on HSE06's gap, which is too narrow in such halides, and leave out excitons, which lower a real edge and so take back part of that error. In our tests on five, that gap lay from 1.5 eV under the measured edge of absorption to 0.3 above it.", "Coordinates of k are in the reciprocal axes of the conventional cell.", "The remaining notes are on the crystal's structure and ground state.", "The gap in r²SCAN+rVV10 is typically 20 to 30% too narrow, by our tests."], "values": {"refractive_index_at_long_wavelengths": 1.67, "electronic_permittivity": 2.78, "refractive_index_at_589_nm": 1.7, "refractive_index_at_589_nm_by_polarisation": {"along b": 1.69, "along a": 1.69, "perpendicular to the ab plane": 1.71}, "birefringence_at_long_wavelengths": 0.012, "birefringence_at_589_nm": 0.014, "abbe_number": 29, "onset_of_direct_absorption_at_1_per_μm_eV": 4.55, "onset_above_band_gap_eV": 0.24, "onset_of_direct_absorption_at_10_per_μm_eV": 4.77, "direct_absorption_at_589_nm_per_μm": 0, "efficiency_of_an_ideal_solar_cell_0.5_μm_thick_by_direct_absorption_percent": 0.0}, "structure": {"cell": {"a": 8.808, "b": 15.23, "c": 8.85, "beta": 109.4}, "sites": [["Cs", "4i", 0.2492, 0, 0.7827], ["Cs", "8j", 0.2303, 0.1604, 0.2107], ["H", "2a", 0, 0, 0], ["I", "2d", 0, 0.5, 0.5], ["I", "4h", 0, 0.1728, 0.5], ["Cl", "4g", 0, 0.3347, 0]], "relaxed_in": "r²SCAN+rVV10", "starting_structure": "a calculated one from the Alexandria database"}, "ground_state": {"method": "r²SCAN+rVV10", "program": "dft", "energy_above_hull_meV_per_atom": 53, "magnetic_order": "none"}, "notes_on_the_results": {"notes": ["Every transition is moved up by 0.71 eV, which makes the least direct gap 4.40 eV, as in HSE06. The band gap in HSE06 is 4.31 eV, and without phonons nothing is absorbed between the two.", "The transition across r²SCAN+rVV10's least direct gap, at the zone-boundary point k = (0.5, 0.5, −0.5), is forbidden or nearly so: its Kane energy 2|p|²/m is under 0.01 eV. The first transition at that point whose mean Kane energy is 1 eV or more lies 1.20 eV higher.", "The polarisations' onsets lie close together: their spread, from where one reaches 1 per μm to where all do, is 0.03 eV.", "Up to 11 eV, the mean ε₂, smoothed by 0.1 eV, has peaks of 0.73 at 4.8 eV, 2.6 at 6.4 eV, 3.4 at 7.3 eV and 3.7 at 8.7 eV."]}, "run_times": {"this_property": ["HSE06 single point with band energies (12 atoms, 12 k-points, bands at 4 k-points): 20 s on 16 vCPUs (Intel Xeon).", "r²SCAN+rVV10 single point with independent-particle optics (12 atoms, 32 k-points, 16-point k-mesh for the optics, 152 bands, k·p interpolation between the k-points): 35 s on 4 vCPUs (AMD EPYC).", "r²SCAN+rVV10 single point with independent-particle optics (12 atoms, 32 k-points, 1 k-point for the optics, 41 empty bands): 24 s on 4 vCPUs (AMD EPYC).", "Together these used 9.3 vCPU-minutes."]}}